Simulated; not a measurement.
{"formula": "SrNb2V2O11", "space_group": "Cm", "property": "surface energy and band edges", "of": {"face": "(2 0 -3)", "terminations": ["O, with O at 0.70 Å and O at 1.30 Å beneath it as cut", "O, with 2 O at 0.76 Å and V at 1.04 Å beneath it as cut"]}, "method": {"name": "r²SCAN on a slab", "program": "dft"}, "notes": ["The cut isn't flat, but goes round some atoms.", "The cut breaks 7.5 Sr–O (2.61 to 2.94 Å) and 3.8 Nb–O (1.90 to 2.07 Å) bonds per nm², for the two new faces together.", "The slab's two sides differ, so its energy and stress are their means, and any pair of numbers is in the order of the terminations.", "The slab is bare and stoichiometric. A learned potential (PET-OMat) chose its cut.", "The remaining notes are on the crystal's structure and ground state.", "In our tests on thirteen oxides of pentavalent V, the gap in r²SCAN was from 13% narrower than the measured one to 30% wider, and more often wider."], "caution": "Some of these results are doubtful; see the notes after them.", "values": {"mean_surface_energy_J_per_m2": null, "ionisation_energy_eV": null, "electron_affinity_eV": null}, "structure": {"cell": {"a": 9.526, "b": 5.552, "c": 9.504, "beta": 109.22}, "sites": [["Sr", "2a", 0, 0, 0], ["Nb", "2a", 0.0863, 0, 0.3896], ["Nb", "2a", 0.8271, 0, 0.6116], ["V", "2a", 0.3659, 0, 0.185], ["V", "2a", 0.5735, 0, 0.8157], ["O", "2a", 0.2326, 0, 0.2714], ["O", "2a", 0.2718, 0, 1.0063], ["O", "2a", 0.5986, 0, -0.0057], ["O", "2a", 0.7466, 0, 0.7896], ["O", "2a", 0.9269, 0, 0.4687], ["O", "4b", 0.192, 0.2505, 0.5164], ["O", "4b", 0.4745, 0.2593, 0.2262], ["O", "4b", 0.4743, 0.2592, 0.7445]], "relaxed_in": "r²SCAN", "starting_structure": "a calculated one from the Open Quantum Materials Database", "slab": {"atoms": 96, "thickness_A": 17.9, "surface_cell": {"a": 5.55, "b": 14.59, "gamma": 101.0}}}, "ground_state": {"method": "r²SCAN", "program": "dft", "energy_above_hull_meV_per_atom": 0, "magnetic_order": "none"}, "notes_on_the_results": {"notes": ["As cut, the slab has an electric field inside, from a polar cut or from charge that passes between its sides, and it wasn't relaxed. Another termination of this face needn't have one. Such a field tilts a slab's levels, and makes its energy depend on its thickness. So its figures are unreliable, and none is given as a value."], "on_the_method": {"known_error": "None applies, since it gives no value."}}, "run_times": {"this_property": ["The learned potential PET-OMat, first guess at the structure, which DFT may not use (16 atoms): 14 s on 4 vCPUs (Intel Xeon).", "The learned potential PET-OMat, screening and relaxations of candidate slabs, 6 runs (at most 128 atoms): from 4.5 min (1 face) to 19 min (13 faces) on 16 vCPUs, summing to 47 min.", "r²SCAN single point, 20 runs: from 15 s (32 atoms, 36 k-points) to 15 min (160 atoms, 25 k-points, cell with vacuum) on 16 vCPUs (AMD EPYC), summing to 64 min.", "r²SCAN single point, 4 runs (16 atoms): from 22 s (56 k-points) to 35 s (72 k-points) on 4 vCPUs (AMD EPYC), summing to 1.8 min.", "r²SCAN single point with band energies (16 atoms, 32 k-points, bands at 1 k-point): 11 s on 4 vCPUs (AMD EPYC).", "HSE06 single point (16 atoms, 32 k-points): 21 s on 16 vCPUs (AMD EPYC).", "Together these used 30 vCPU-hours.", "These runs were for 7 cuts of its faces together."]}}